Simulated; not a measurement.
{"formula": "LiMgIrCl6", "space_group": "P-31c", "property": "orbital make-up of the electronic states", "method": {"name": "r²SCAN, with Löwdin's projections of the states", "program": "our DFT code", "known_error": "In our tests on 61 crystals, our DFT code and VASP agreed within 0.05 eV on a centre and 1 point on a share nine times in ten, but another choice of orbitals often changes a share by 10 to 60% of itself, and typically moves a centre by 0.1 eV, or by 0.3 for an early metal's d and 0.7 for a metal's p."}, "notes": ["Our DFT code projects the states on free atoms' orbitals, made orthogonal by Löwdin's method, and our own script averages over energy, so counts and shares are approximate.", "A shell's centre is the mean energy of the middle 80% of its filled states, over all its element's atoms, and its marks are the means around their 10% and 90% points. Its count includes its share of the bonds, so a formally empty shell has one too.", "Energies are from the valence-band top, and states are counted down to −12 eV, or −17 for Cl 3p. A shell may have gaps between its marks, so its centre is a mean and needn't be a level. Weight in a distant band can pull a mark far out, and the centre too.", "The shares of the highest filled and the lowest empty state are means over any states that are degenerate with them. Those within 0.3 eV can differ, since a flatter band nearby can outweigh that state.", "The rest of the states lies in shells that aren't named, such as most elements' outer s, or in no orbital, as between the atoms. Most metals' empty p shells aren't projected on, so their neighbours' counts and shares take in part of that weight.", "These states are calculated without spin–orbit coupling, which would split Ir 5d.", "The remaining notes are on the crystal's structure and ground state.", "In our tests on compounds of Rh, Ir, Pd, Pt or Au with oxygen or a halogen, the gap in r²SCAN was typically 30 to 50% narrower than HSE06's, which may itself be too wide."], "structure": {"cell": {"a": 6.175, "c": 11.522}, "sites": [["Li", "2b", 0, 0, 0], ["Mg", "2c", "1/3", "2/3", 0.25], ["Ir", "2d", "2/3", "1/3", 0.25], ["Cl", "12i", 0.016, 0.3588, 0.6321]], "relaxed_in": "r²SCAN", "starting_structure": "a calculated one from the Alexandria database"}, "values": {"filled_shells": {"Ir 5d": {"electrons_per_atom": 7.4, "centre_eV": -2.2, "lower_mark_eV": -5.2, "upper_mark_eV": -0.2}, "Cl 3p": {"electrons_per_atom": 5.5, "centre_eV": -3.25, "lower_mark_eV": -5.2, "upper_mark_eV": -1.4}}, "shares_within_0.3_eV_of_the_valence_band_top_percent": {"Ir 5d": 61, "Cl 3p": 38, "the rest": 2}, "shares_within_0.3_eV_of_the_conduction_band_bottom_percent": {"Ir 5d": 53, "Cl 3p": 39, "the rest": 8}, "shares_of_the_highest_filled_state_percent": {"Ir 5d": 57, "Cl 3p": 42, "the rest": 1}, "shares_of_the_lowest_empty_state_percent": {"Ir 5d": 53, "Cl 3p": 35, "the rest": 11}}, "ground_state": {"method": "r²SCAN", "program": "our DFT code", "energy_above_hull_meV_per_atom": 31, "magnetic_order": "none"}, "run_times": {"this_property": ["Our DFT code, r²SCAN single point with density of states (18 atoms, 75 k-points, 605-point k-mesh for the density of states): 24 s on 16 vCPUs (Intel Xeon)."]}}